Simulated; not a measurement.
{"formula": "CaAg2GeS4", "space_group": "I-42m", "property": "refractive index and optical absorption", "method": {"name": "r²SCAN by independent particles, moved to HSE06's gap, without excitons, local fields, phonons or spin–orbit coupling", "program": "dft", "known_error": "In our tests on 54 crystals with direct gaps over 1.2 eV, it missed the refractive index measured below the gap by 3% on average, while Abbe numbers were about a quarter too high, and absorption near the edge was often only half the measured."}, "notes": ["The onsets share the error of HSE06's gap. In our tests on 80 compounds of Cu or Ag, HSE06 missed the measured gap by 0.35 eV on average, and was usually too narrow.", "Coordinates of k are in the reciprocal axes of the conventional cell.", "The remaining notes are on the crystal's structure and ground state.", "r²SCAN puts Cu's and Ag's filled d levels too high, so such a compound's gap is typically 0.6 to 1.1 eV too narrow, and can close."], "caution": "Some of these results are doubtful; see the notes after them.", "structure": {"cell": {"a": 6.976, "c": 7.118}, "sites": [["Ag", "4d", 0, 0.5, 0.25], ["Ca", "2a", 0, 0, 0], ["Ge", "2b", 0, 0, 0.5], ["S", "8i", 0.1832, 0.1832, 0.3193]], "relaxed_in": "r²SCAN", "starting_structure": "a calculated one from the Open Quantum Materials Database"}, "values": {"refractive_index_at_long_wavelengths": 2.48, "electronic_permittivity": 6.14, "refractive_index_at_589_nm": 2.66, "refractive_index_at_589_nm_by_polarisation": {"across c": 2.75, "along c": 2.46}, "birefringence_at_long_wavelengths": 0.206, "birefringence_at_589_nm": 0.283, "abbe_number": null, "onset_of_direct_absorption_at_1_per_μm_eV": 2.6, "onset_above_band_gap_eV": 1.57, "onset_of_direct_absorption_at_10_per_μm_eV": 3.4, "direct_absorption_at_589_nm_per_μm": 0.12, "efficiency_of_an_ideal_solar_cell_0.5_μm_thick_by_direct_absorption_percent": 4.4}, "ground_state": {"method": "r²SCAN", "program": "dft", "energy_above_hull_meV_per_atom": 37, "magnetic_order": "none"}, "notes_on_the_results": {"notes": ["Every transition is moved up by 0.68 eV, which makes the least direct gap 1.64 eV, as in HSE06. The band gap in HSE06 is 1.03 eV, and without phonons nothing is absorbed between the two.", "The transition across r²SCAN's least direct gap, at the zone-boundary point k = (0, 0, 1), is forbidden or nearly so: its Kane energy 2|p|²/m is under 0.01 eV. The first transition at that point whose mean Kane energy is 1 eV or more lies 2.33 eV higher.", "Direct absorption that is under 1 per μm, but can still matter in a thick piece, begins at the least direct gap of 1.64 eV.", "Some polarisation reaches 1 per μm at 2.54 eV, and at 3.03 eV all of them do, a spread of 0.49 eV. By axis, it is first reached at 2.54 eV across c and 3.03 eV along c.", "Up to 9 eV, the mean ε₂, smoothed by 0.1 eV, has peaks of 5.0 at 4.2 eV, 8.2 at 5.4 eV and 8.1 at 7.2 eV.", "Light of 589 nm lies above the direct gap, so the index there is the real part of a complex one, which we haven't tested and which can change fast with the wavelength. The mean index rises by 0.1722 from 656 to 486 nm, for an Abbe number of 9.6, which doesn't count, since the crystal absorbs at or near those wavelengths.", "Sunlight (AM1.5G) offers 46.6 mA/cm² above the band gap of 1.03 eV, of which a film 500 nm thick on a mirror, with no reflection at its front, absorbs 7.0 by direct transitions. With only the radiative loss of a perfect absorber with that gap, a film's efficiency would be 4.4%. With so indirect a gap a real film also absorbs with a phonon's help, as silicon does, and could be far more efficient."]}, "run_times": {"this_property": ["HSE06 single point with band energies (8 atoms, 5×5×5 k-mesh, bands at 1 k-point): 19 s on 16 vCPUs (AMD EPYC).", "r²SCAN single point with independent-particle optics (8 atoms, 192 k-points, 48-point k-mesh for the optics, 82 bands, k·p interpolation between the k-points): 32 s on 4 vCPUs (AMD EPYC).", "r²SCAN single point with independent-particle optics (8 atoms, 192 k-points, 1 k-point for the optics, 18 empty bands): 16 s on 4 vCPUs (AMD EPYC).", "Together these used 8.3 vCPU-minutes."]}}